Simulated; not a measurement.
{"formula": "Au2Al2Bi", "space_group": "I4/mmm", "property": "Bader charges", "method": {"name": "r²SCAN, with Bader's analysis of the density", "program": "our DFT code", "known_error": "In our tests on over 100 crystals, our DFT code's and VASP's mean charges of an element differed by 0.01 e in the median, and by about 0.3 e at most, in perchlorates, where our DFT code's match a calculation with all the electrons."}, "notes": ["A Bader charge is not an oxidation state: in a salt it's usually smaller, and in an alloy it also counts how the atoms share the space.", "Our own script averages the atoms' charges, and gives any maximum of the density on a bond between two like atoms of a non-metal or metalloid to those atoms.", "Electrons between the atoms, as in an electride, count as an atom's unless the density has a maximum there.", "The values leave out spin–orbit coupling."], "structure": {"cell": {"a": 4.101, "c": 11.934}, "sites": [["Au", "4e", 0, 0, 0.3801], ["Al", "4d", 0, 0.5, 0.25], ["Bi", "2a", 0, 0, 0]], "relaxed_in": "r²SCAN", "starting_structure": "a calculated one from the Alexandria database"}, "values": {"mean_charges_e": {"Au": -2.09, "Al": 1.86, "Bi": 0.46}, "mean_basin_volumes_Å3": {"Au": 29.6, "Al": 7.6, "Bi": 26.0}}, "ground_state": {"method": "r²SCAN", "program": "our DFT code", "energy_above_hull_meV_per_atom": 105, "magnetic_order": "none"}, "run_times": {"this_property": ["Our DFT code, r²SCAN single point with Bader charges (5 atoms, 864 k-points): 8 s on 4 vCPUs (AMD EPYC)."]}}